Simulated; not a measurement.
{"property": "adsorption energy", "adsorbate": "Hf(NEt2)4", "adsorbate_name": "tetrakis(diethylamido)hafnium", "adsorbate_formula": "C16H40HfN4", "surface": "α-cristobalite SiO₂(101) with 4.9 single silanols per nm²", "series": ["Adsorption of compounds of Hf on α-cristobalite SiO₂(101) with 4.9 single silanols per nm², changing the ligands", "Adsorption of Hf(NEt2)4 on hydroxylated crystalline oxides, changing the oxide", "Adsorption of Hf(NEt2)4 on the metals, nitrides and oxides that meet in selective deposition, changing the surface"], "definition": "The energy of the slab with one adsorbate, less those of the relaxed clean slab and the free adsorbate, so that a negative one means binding. It has no zero-point, thermal or spin–orbit term.", "method": "Plane-wave PAW DFT, with a dipole correction and Gaussian smearing of 0.01 eV, extrapolated to none. r²SCAN+rVV10 relaxed the slabs at a cutoff of 570 eV with the Γ point. rev-vdW-DF2, RPBE-D3, HSE06-D3 and ωB97M-V are self-consistent single points on those structures, at 510 eV (570 for ωB97M-V). D3 is the dftd3 library's, with zero damping for RPBE and Becke–Johnson damping for HSE06. The free adsorbate is in a box, at Γ, relaxed from a conformer that the learned potential OrbMol chose. The DFT code's cutoffs are the middle of a smooth edge, and its single points have its search for lower electronic states. The slab's runs have no spin, and that with the adsorbate was tested for a magnetic state.", "slab": "The slab was cut from the bulk crystal, with two sheets of tetrahedra. Its lowest layers are held at the bulk's places, and their cut bonds are capped with H. Its top was annealed with the learned potential PET-MAD-S 1.6, and r²SCAN+rVV10 then chose among several forms. Its cell has 64 O, 32 Si and 16 H, and one adsorbate on one side, which is 0.61 per nm².", "search": "The learned potential PET-MAD with D3 and another learned potential proposed poses from 240 starts and 48 further moves. DFT took a few steps in 13 trials, and went on to relax 5. The search was for the whole molecule, and didn't look for its reactions, whose products may lie much lower. Starts were put in contact, so a barrier may lie between the gas and a structure here.", "known_errors": "Against 14 measured energies of small molecules on hydroxylated silica, r²SCAN+rVV10 failed our check. It missed them by 0.51 eV on average (95% of their mean), mostly binding too strongly, and changes between like cases by 0.30 eV (326%). The other methods' errors in the energies were 83% in rev-vdW-DF2, 78% in RPBE-D3, 101% in HSE06-D3 and 93% in ωB97M-V. All but one of those cases set a powder against the best site of a small patch of glass, which has deep hollows and strained Si. They leave out additions across a Si–O bond, by a rule made after the first results. On quartz, the one crystal, r²SCAN+rVV10's error was 5%. None of those adsorbates had Hf. In 76 adsorptions of molecules on silicon and, less often, its oxide and nitride, mostly weak ones, the mean differences from our values corrected to CCSD(T) were 8% (0.05 eV) for r²SCAN+rVV10, 10% for rev-vdW-DF2, 12% for ωB97M-V, 15% for RPBE-D3 and 17% for HSE06-D3. In 70 random cases, two searches that were at least as thorough as this one differed by over 0.05 eV in five (by up to 1.2 eV, or about 50%), and in a sixth only one of them found a minimum with the molecule whole. So a lower structure is missed in a few per cent or more. In 25 cases, 1.3 to 2 times the area moved the energy by 0.02 eV on average (1%), and 0.19 at most. In 27 cases on nine crystalline faces, a slab half as thick again moved it by 0.01 eV on average (1%) and 0.08 at most, but on rutile TiO₂(110) the thickness moved it by up to 0.3 eV (12%).", "notes": ["Relaxed again without the slab, the molecule ended 0.01 eV below its first form in r²SCAN+rVV10, and the energies count from that lower one, which needn't be the lower in the other functionals."], "adsorption_energy_eV": {"r²SCAN+rVV10": -1.19, "rev-vdW-DF2": -0.97, "RPBE-D3": -1.06, "HSE06-D3": -1.2, "ωB97M-V": -1.24}, "agreement": "The 5 functionals agree on the sign. They span 0.27 eV, or 23% of r²SCAN+rVV10's value.", "lower_product_from_another_start": {"about": "So in r²SCAN+rVV10 the whole adsorbate is at best metastable. The barrier to this wasn't calculated and may be high, and other products may lie lower.", "binding": "It has become C16H41HfN4 (with H from the slab, bonded to the surface's O). Within the slab 1 O–H bond opened.", "energy_from_the_same_zero_eV": {"r²SCAN+rVV10": -1.95, "rev-vdW-DF2": -1.64, "RPBE-D3": -1.69, "HSE06-D3": -1.96, "ωB97M-V": -2.15}}, "log10_of_the_desorption_rate_per_s": {"about": "Only an estimate, which takes the binding energy for the barrier. Its prefactor of 1e16 per second is assumed, and could be off by two or three powers of ten. Each 0.1 eV of error in the energy is about another, and r²SCAN+rVV10 mostly binds too strongly, so the true rate is probably higher, and may lie outside the range. A reaction may come first.", "150 °C": {"r²SCAN+rVV10": 2, "range_over_the_functionals": [1, 4]}, "300 °C": {"r²SCAN+rVV10": 6, "range_over_the_functionals": [5, 7]}}, "in_r²SCAN+rVV10": {"geometry": {"about": "A bond here is a distance within 0.4 Å of the sum of two covalent radii, or 0.3 Å with H.", "binding": "No atom of it is within bonding distance of the surface. It accepts 3 hydrogen bonds.", "hydrogen_bonds_ang": [{"surface O–H···N": 1.78}, {"surface O–H···N": 2.27}, {"surface O–H···N": 2.39}], "height_of_its_lowest_C_over_the_outermost_O_ang": 1.15, "its_most_changed_bonds_free_and_adsorbed_ang": {"Hf–N": [[2.04, 2.075], [2.037, 2.052], [2.05, 2.046], [2.049, 2.048]], "C–N": [[1.453, 1.468], [1.45, 1.463], [1.457, 1.469], [1.46, 1.472]]}, "largest_move_in_the_slab_but_for_H_ang": {"O": 0.33}, "shortest_distance_to_its_periodic_images_ang": 4.09}, "parts_of_the_energy_eV": {"straining_the_slab": 0.29, "straining_the_adsorbate": 0.27, "between_its_periodic_images_without_the_slab": -0.03, "joining_the_two_in_those_shapes": -1.72}, "rVV10's_term_within_the_whole_eV": -0.78, "bader_charges_e": {"net_on_the_adsorbate's_atoms": 0.12, "at_its_closest_bonds_before_and_after": {"surface H (which had bonds to 1 O)": [0.62, 0.62], "adsorbate N (which had bonds to 2 C and 1 Hf)": [-1.27, -1.27]}}, "dipole_of_the_free_adsorbate_debye": 0.32, "shift_of_the_vacuum_level_on_adsorption_eV": -0.71, "other_relaxed_structures": [{"binding": "No atom of it is within bonding distance of the surface. It accepts 1 hydrogen bond.", "energy_from_the_same_zero_eV": -1.18}], "structure": {"about": "In Å, from the slab's nearest atom, with z along the outward normal.", "cell_ang": [[12.857, 0.0, 0.0], [-2.052, 12.692, 0.0], [0.0, 0.0, 32.0]], "adsorbate": ["Hf 0.74 0.75 2.63", "C -0.71 1.98 6.29", "C 0.59 1.49 5.65", "N 0.40 0.46 4.63", "C 0.16 -0.86 5.20", "C 1.42 -1.54 5.74", "H -1.38 2.38 5.53", "H -1.23 1.16 6.79", "H -0.51 2.75 7.03", "H 1.12 2.34 5.20", "H 1.26 1.12 6.44", "H -0.59 -0.81 5.99", "H -0.27 -1.51 4.43", "H 2.15 -1.68 4.94", "H 1.89 -0.96 6.54", "H 1.18 -2.53 6.15", "C -1.55 -2.31 0.69", "C -1.16 -1.45 1.89", "N -0.85 -0.05 1.57", "C -1.98 0.71 1.03", "C -3.21 0.76 1.94", "H -1.73 -3.34 1.00", "H -0.75 -2.34 -0.06", "H -2.46 -1.94 0.20", "H -1.96 -1.50 2.64", "H -0.28 -1.90 2.35", "H -2.29 0.31 0.06", "H -1.63 1.72 0.84", "H -2.94 1.08 2.95", "H -3.70 -0.21 2.01", "H -3.93 1.46 1.53", "C -0.28 4.44 3.76", "C -0.39 3.35 2.70", "N 0.89 2.76 2.25", "C 1.90 3.77 1.94", "C 2.98 3.25 1.01", "H 0.29 4.12 4.63", "H 0.20 5.33 3.35", "H -1.28 4.73 4.09", "H -0.94 3.76 1.84", "H -1.02 2.54 3.10", "H 2.36 4.15 2.87", "H 1.42 4.63 1.47", "H 2.57 2.94 0.05", "H 3.72 4.04 0.81", "H 3.52 2.40 1.43", "C 3.70 0.88 3.84", "C 3.68 -0.22 2.79", "N 2.38 -0.38 2.15", "C 2.31 -1.60 1.34", "C 2.33 -2.91 2.13", "H 3.33 1.83 3.45", "H 4.72 1.06 4.18", "H 3.10 0.61 4.71", "H 4.44 -0.01 2.02", "H 3.99 -1.15 3.28", "H 3.15 -1.62 0.63", "H 1.41 -1.57 0.73", "H 2.21 -3.75 1.44", "H 1.52 -2.95 2.86", "H 3.27 -3.06 2.66"], "nearest_atoms_of_the_slab": ["H 0.00 0.00 0.00", "H 3.15 0.43 0.04", "H 0.42 3.04 0.04", "H -2.20 3.39 -0.58", "O 4.23 -3.17 -0.75", "O -0.11 3.67 -0.48", "O 2.78 1.98 -2.25", "O 4.00 0.49 -0.41", "O -3.77 -1.04 -1.82", "O 0.46 0.26 -0.85", "H 5.12 -2.93 -0.49", "O -2.59 1.28 -2.43", "O -0.06 -4.27 -1.82", "O -3.13 3.37 -0.85", "O 1.08 -1.90 -2.32", "Si -2.73 -0.28 -2.80", "O -1.27 -0.93 -2.60", "Si 0.26 -0.51 -2.26", "Si 4.12 1.17 -1.87", "O -1.68 -6.00 -0.50", "O -5.33 -2.78 -0.48", "O 1.64 5.27 -1.82", "H -5.06 -3.70 -0.40", "Si 0.34 4.29 -1.91", "Si -5.04 -2.04 -1.91", "Si 0.99 -3.46 -2.75", "O 5.38 2.19 -1.82", "O -2.66 -4.38 -2.26"]}}, "orbital_levels_from_the_vacuum_eV": {"about": "A thin slab's edges differ from a thick crystal's, and may be those of either face. An empty level within 1.2 eV of the vacuum is left out.", "r²SCAN+rVV10": {"clean_slab_over_the_whole_zone": {"highest_filled": -8.31, "lowest_empty": -1.59}, "free_adsorbate": {"highest_filled": -4.62}, "with_the_adsorbate_on_the_mesh": {"highest_filled": -4.64, "shares_of_those_on_the_adsorbate": [0.98]}}, "HSE06": {"clean_slab_over_the_whole_zone": {"highest_filled": -9.17, "lowest_empty": -1.4}, "free_adsorbate": {"highest_filled": -5.25}, "with_the_adsorbate_on_the_mesh": {"highest_filled": -5.25, "shares_of_those_on_the_adsorbate": [0.98]}}}, "runs_below": "They are those on the slab with its adsorbate, and any that ran out of memory. The references' had like inputs, and are left out with their warnings. The first steps were stopped after six on purpose, which the DFT code can call a failure.", "run_times": ["relaxations with a learned potential, and not DFT (173 atoms): 78 s on one shared H100.", "search for poses with the learned potential PET-MAD-S 1.6.0 and D3 (173 atoms): 3,006 s on 16 vCPUs (AMD EPYC).", "r²SCAN+rVV10 first steps from several poses in the DFT code, 4 runs (173 atoms): 339 to 646 s each on 8 vCPUs (AMD EPYC).", "r²SCAN+rVV10 relaxation, 5 runs (173 atoms): 275 to 827 s each on 8 vCPUs (AMD EPYC).", "run in the DFT code that needed more memory, 3 runs: 197 to 235 s each on 8 vCPUs (AMD EPYC).", "r²SCAN+rVV10 single point, 3 runs (173 atoms): 141 to 233 s each on 16 vCPUs (AMD EPYC).", "rev-vdW-DF2 and RPBE single points, 2 runs (173 atoms): 68 to 84 s each on 8 vCPUs (AMD EPYC).", "HSE06 single point, 2 runs (173 atoms): 14 to 15 s each on one H200.", "ωB97M-V single point, 2 runs (173 atoms): 27 to 41 s each on one H100."]}